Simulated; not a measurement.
{"material": "amorphous SiO₂/largely crystalline HfO₂ with an oxide layer of Te", "family": "dipole layers between amorphous silica and largely crystalline hafnia", "design": {"dopant": "Te", "codopant": null, "share": 50}, "added_cations_1e14_per_cm2": {"Te": 7.26}, "method": "Learned potentials made this structure. NEP89 quenched the two films, and PET-MAD relaxed them, and then, with every mass set to 25 u, melted the middle of the stack at 5000 K, held it at 3200 K for 4.5 ps, cooled it to 1400 K in 9 ps and then to 100 K, and relaxed it. r²SCAN at 500 eV (PAW, Γ point, dipole correction) then relaxed it for up to 12 steps, towards 0.12 eV/Å. Atoms tagged 0 stayed where the potentials put them, and those tagged 2 moved as one body. The undoped stacks' and crystalline oxides' values were calculated beforehand in the DFT code, with the same PAW files. A threshold shift is the vacuum step of a blank, which is the same stack with a layer of HfO₂, less this stack's.", "check_against_measurements": "This method missed its check: for six elements, differences between mean shifts were 0.32 V off, where 0.25 was allowed and predicting no change gives 0.44. That supports a large change's direction, and not its size. The other quantities are unchecked. No measured shift was compared for Te.", "limits": "There is no silicon channel, gate metal or fixed charge, and the layer was put at the interface by hand. The potentials have no explicit long-range electrostatics. PET-MAD's energies favour large dipoles more than r²SCAN's do, so it probably exaggerates differences between layers. The slab's free faces can set its gap. The melt's height is fixed by an assumed volume for each oxide, which the added thickness mostly repeats.", "note": "This is one small glass. Its step scatters from glass to glass by 0.6 to 1.2 V, depending on the layer, so only the mean of many is a prediction. A state's shares are as the DFT code divides it among the atoms, and another division would give other shares.", "zero_of_the_shifts": "The blank only adds HfO₂ to HfO₂, which should shift nothing, yet its vacuum step lies 0.26 ± 0.05 V from that of the stack with no layer, for an unknown cause. So the zero of these shifts is unsure by about that much, and those from the blank were mostly more negative than the measured ones.", "threshold_shift_of_all_cells_V": {"mean": -0.907, "standard_error": 0.072, "cells": 128, "mean_from_the_stack_with_no_layer": -0.642}, "r2SCAN": {"vacuum_step_hafnia_less_silica_eV": 0.164, "slab_gap_eV": 2.796, "highest_filled_state_shares": {"O": 0.74, "Si": 0.0, "Hf": 0.04, "Te": 0.22}, "lowest_empty_state_shares": {"O": 0.46, "Si": 0.04, "Hf": 0.0, "Te": 0.5}, "threshold_shift_V": -0.711, "largest_force_left_eV_per_angstrom": 0.274, "dopants": {"Te": {"effective_coordination_number": 3.4, "oxygen_bond_angstrom": 1.938, "share_of_its_oxygens_on_Si": 0.25, "share_of_its_oxygens_on_Hf": 0.71}}, "Si_O_Si_bridges": 42, "oxygens_on_one_Si": 12, "O_O_bonds": 0}, "structure_from_the_learned_potentials": {"cell_angstrom": [10.5, 10.5, 30.0], "elements": "O O Si Si O O O O O Si O O O Si Si Si O O Si O Si O O Si O Si O Si O O O O O O O Si Si O Si O Si Si Si O O O Si Si O Si O O O O Si O O Si O O O O O O Si O O O O O Si O Hf O O O O Hf Hf Hf O O O O O Hf O Hf O Hf O O O O Hf Hf O O Hf O O O Hf Hf Hf O O O O Hf O O Hf O O Hf Hf O O O O O O O O Hf O Hf O O O O Hf O O O Hf Hf O Hf O O Hf O O Te O O O O O Te O Te O Te O Te O Te O Te O Te O O O O", "tags": "010111000101001111101011001110110110000000100001010000011011101101010011221212221111212121112222121211121222112221121122122111121112122122211212111111111111111111111111", "positions_angstrom": [[4.548, 9.423, 6.216], [9.804, 3.432, 9.321], [1.286, 8.733, 8.825], [0.275, 2.18, 9.769], [2.902, 1.659, 15.357], [1.587, 2.225, 13.286], [8.358, 1.677, 8.387], [8.595, 7.397, 7.68], [8.01, 4.345, 7.492], [4.325, 5.595, 10.067], [7.079, 8.586, 5.727], [10.062, 0.968, 10.636], [4.397, 6.359, 8.603], [4.321, 5.8, 7.107], [4.537, 0.224, 12.099], [2.222, 0.964, 14.082], [9.112, 9.245, 9.502], [7.168, 7.798, 12.287], [8.706, 7.503, 11.829], [0.946, 1.65, 8.369], [9.343, 7.674, 9.056], [2.76, 8.645, 8.138], [0.765, 2.224, 18.959], [2.527, 5.529, 16.72], [8.089, 6.135, 5.501], [7.242, 4.876, 6.147], [4.858, 9.121, 11.659], [4.531, 2.273, 9.699], [3.992, 1.285, 10.902], [6.336, 0.711, 5.245], [3.594, 8.501, 15.297], [2.846, 5.919, 10.689], [6.229, 2.314, 7.284], [6.035, 1.604, 9.625], [1.01, 10.391, 14.288], [0.662, 1.818, 6.758], [0.393, 9.435, 6.151], [3.767, 2.085, 8.218], [6.037, 2.273, 5.686], [2.039, 2.406, 6.182], [8.977, 3.139, 7.956], [6.831, 1.205, 8.285], [0.941, 3.292, 12.343], [0.237, 0.528, 5.852], [6.647, 10.227, 7.664], [4.456, 2.57, 5.546], [3.451, 2.866, 6.801], [10.09, 9.851, 10.658], [1.895, 8.942, 5.709], [3.511, 7.175, 14.365], [9.952, 2.892, 6.673], [6.951, 3.549, 5.175], [3.434, 4.455, 7.083], [9.718, 8.455, 5.558], [8.378, 7.651, 6.093], [4.552, 3.937, 10.011], [1.289, 2.918, 10.796], [3.227, 8.516, 6.564], [9.837, 3.386, 12.565], [9.653, 8.87, 11.894], [3.278, 0.187, 13.12], [3.613, 6.975, 6.236], [4.866, 7.098, 13.454], [5.358, 6.455, 10.989], [6.135, 9.835, 6.166], [8.681, 6.88, 10.295], [0.512, 7.299, 9.002], [8.781, 8.91, 19.069], [0.296, 9.447, 7.764], [5.799, 5.492, 6.541], [5.543, 7.682, 12.075], [1.166, 9.474, 10.26], [1.419, 0.143, 23.296], [5.254, 8.897, 22.816], [9.144, 6.962, 20.776], [0.05, 0.147, 24.768], [3.853, 0.263, 20.753], [9.256, 1.893, 24.396], [1.418, 7.143, 23.294], [9.256, 8.891, 24.398], [9.518, 6.367, 12.652], [0.487, 0.622, 16.751], [9.036, 3.693, 20.936], [7.621, 2.82, 14.063], [5.299, 7.146, 24.774], [5.352, 5.513, 20.706], [8.11, 0.143, 24.824], [10.242, 5.381, 20.697], [2.531, 1.893, 23.012], [5.056, 8.816, 20.678], [6.099, 9.061, 18.992], [2.249, 7.341, 13.289], [0.051, 7.146, 24.769], [8.11, 3.644, 24.823], [4.003, 8.892, 24.399], [6.667, 7.143, 23.3], [1.33, 5.429, 19.335], [0.003, 5.399, 22.811], [7.072, 0.813, 14.445], [7.779, 1.893, 23.012], [3.509, 2.05, 18.886], [1.147, 3.53, 21.15], [2.218, 3.618, 19.356], [1.418, 3.643, 23.295], [10.056, 8.71, 20.681], [8.11, 7.142, 24.825], [5.299, 0.145, 24.773], [7.779, 5.394, 23.011], [8.822, 1.97, 19.078], [4.919, 2.109, 20.594], [7.781, 8.892, 23.012], [5.299, 3.645, 24.775], [4.003, 5.392, 24.401], [6.373, 3.646, 21.202], [6.498, 5.297, 19.152], [4.004, 1.892, 24.401], [3.996, 2.175, 16.894], [6.328, 7.248, 21.234], [0.004, 8.897, 22.812], [5.253, 5.398, 22.817], [9.439, 4.795, 18.715], [0.05, 3.644, 24.767], [2.858, 3.644, 24.823], [6.165, 2.177, 19.129], [1.548, 4.771, 12.719], [10.143, 1.949, 20.704], [5.828, 1.997, 15.738], [6.668, 0.142, 23.301], [1.179, 0.233, 21.057], [8.553, 0.885, 16.205], [5.0, 3.952, 17.063], [2.858, 0.143, 24.823], [2.322, 7.21, 19.469], [0.003, 1.898, 22.81], [2.532, 8.893, 23.008], [9.092, 0.13, 20.883], [9.255, 5.393, 24.397], [6.667, 3.644, 23.3], [5.252, 1.898, 22.817], [7.564, 3.661, 19.398], [8.809, 10.493, 13.907], [2.858, 7.143, 24.822], [9.805, 2.105, 17.349], [2.531, 5.393, 23.01], [5.873, 0.73, 12.842], [1.397, 6.446, 11.854], [6.413, 0.015, 21.104], [7.82, 3.539, 17.144], [6.222, 9.693, 15.409], [2.529, 3.966, 17.248], [10.37, 3.71, 16.325], [7.584, 10.338, 19.401], [3.889, 3.937, 20.506], [6.451, 3.846, 15.859], [3.217, 6.512, 17.785], [9.952, 10.091, 15.443], [1.017, 8.815, 19.228], [9.665, 5.375, 16.843], [0.956, 6.092, 16.583], [8.333, 4.424, 13.129], [3.504, 8.91, 19.215], [2.348, 10.479, 19.448], [1.144, 7.157, 21.204], [4.988, 8.997, 16.651], [4.248, 0.116, 17.164], [8.607, 5.169, 14.801], [3.904, 6.956, 20.644], [3.25, 5.83, 15.25]]}, "structure_after_r2SCAN": {"cell_angstrom": [10.5, 10.5, 30.0], "elements": "O O Si Si O O O O O Si O O O Si Si Si O O Si O Si O O Si O Si O Si O O O O O O O Si Si O Si O Si Si Si O O O Si Si O Si O O O O Si O O Si O O O O O O Si O O O O O Si O Hf O O O O Hf Hf Hf O O O O O Hf O Hf O Hf O O O O Hf Hf O O Hf O O O Hf Hf Hf O O O O Hf O O Hf O O Hf Hf O O O O O O O O Hf O Hf O O O O Hf O O O Hf Hf O Hf O O Hf O O Te O O O O O Te O Te O Te O Te O Te O Te O Te O O O O", "tags": "010111000101001111101011001110110110000000100001010000011011101101010011221212221111212121112222121211121222112221121122122111121112122122211212111111111111111111111111", "positions_angstrom": [[4.548, 9.423, 6.216], [9.809, 3.434, 9.317], [1.286, 8.733, 8.825], [0.289, 2.19, 9.777], [2.952, 1.438, 15.388], [1.89, 2.246, 13.234], [8.358, 1.677, 8.387], [8.595, 7.397, 7.68], [8.01, 4.345, 7.492], [4.354, 5.578, 10.065], [7.079, 8.586, 5.727], [10.056, 0.983, 10.625], [4.397, 6.359, 8.603], [4.321, 5.8, 7.107], [4.611, 0.165, 11.979], [2.346, 0.887, 14.017], [9.117, 9.252, 9.492], [7.215, 7.727, 12.312], [8.756, 7.492, 11.834], [0.946, 1.65, 8.369], [9.344, 7.679, 9.062], [2.76, 8.645, 8.138], [0.323, 2.264, 18.637], [2.359, 5.519, 16.506], [8.089, 6.135, 5.501], [7.242, 4.876, 6.147], [4.933, 9.064, 11.54], [4.534, 2.264, 9.689], [3.974, 1.221, 10.822], [6.336, 0.711, 5.245], [3.535, 8.518, 15.21], [2.899, 5.886, 10.696], [6.229, 2.314, 7.284], [6.046, 1.615, 9.618], [1.092, 10.347, 14.056], [0.662, 1.818, 6.758], [0.393, 9.435, 6.151], [3.767, 2.085, 8.218], [6.037, 2.273, 5.686], [2.039, 2.406, 6.182], [8.977, 3.139, 7.956], [6.831, 1.205, 8.285], [1.07, 3.272, 12.381], [0.237, 0.528, 5.852], [6.647, 10.227, 7.664], [4.456, 2.57, 5.546], [3.451, 2.866, 6.801], [10.085, 9.868, 10.658], [1.895, 8.942, 5.709], [3.448, 7.209, 14.246], [9.952, 2.892, 6.673], [6.951, 3.549, 5.175], [3.434, 4.455, 7.083], [9.718, 8.455, 5.558], [8.378, 7.651, 6.093], [4.585, 3.917, 9.992], [1.304, 2.922, 10.797], [3.227, 8.516, 6.564], [9.994, 3.275, 12.766], [9.636, 8.898, 11.888], [3.444, 0.121, 13.089], [3.613, 6.975, 6.236], [4.842, 7.11, 13.394], [5.435, 6.399, 10.965], [6.135, 9.835, 6.166], [8.689, 6.881, 10.294], [0.512, 7.299, 9.002], [8.615, 9.159, 18.566], [0.296, 9.447, 7.764], [5.799, 5.492, 6.541], [5.592, 7.641, 12.036], [1.159, 9.491, 10.247], [0.956, 0.175, 22.954], [4.79, 8.929, 22.475], [8.737, 7.046, 20.315], [-0.413, 0.179, 24.427], [3.348, 0.233, 20.488], [8.793, 1.924, 24.054], [0.955, 7.175, 22.953], [8.793, 8.923, 24.057], [9.685, 6.4, 12.599], [0.306, 0.998, 16.257], [8.595, 3.776, 20.552], [7.535, 2.855, 13.776], [4.836, 7.178, 24.433], [4.9, 5.518, 20.38], [7.647, 0.174, 24.482], [9.836, 5.448, 20.35], [2.067, 1.925, 22.67], [4.68, 8.834, 20.366], [5.955, 8.904, 18.84], [2.226, 7.422, 13.149], [-0.412, 7.178, 24.427], [7.647, 3.675, 24.481], [3.54, 8.924, 24.058], [6.204, 7.175, 22.959], [0.968, 5.448, 19.034], [-0.46, 5.431, 22.47], [7.059, 0.828, 14.269], [7.315, 1.925, 22.671], [3.093, 1.983, 18.658], [0.688, 3.548, 20.817], [1.822, 3.616, 19.041], [0.955, 3.675, 22.953], [9.681, 8.768, 20.304], [7.647, 7.174, 24.484], [4.836, 0.177, 24.432], [7.316, 5.426, 22.67], [8.371, 2.021, 18.736], [4.541, 2.041, 20.274], [7.318, 8.924, 22.671], [4.836, 3.677, 24.433], [3.539, 5.424, 24.059], [5.96, 3.617, 20.812], [6.057, 5.354, 18.81], [3.54, 1.924, 24.06], [4.072, 2.097, 16.867], [5.901, 7.231, 20.923], [-0.459, 8.929, 22.47], [4.789, 5.43, 22.476], [9.096, 4.847, 18.329], [-0.413, 3.676, 24.425], [2.395, 3.676, 24.481], [5.613, 2.3, 18.601], [1.592, 4.794, 12.689], [9.682, 2.013, 20.373], [5.745, 2.033, 15.396], [6.205, 0.174, 22.96], [0.683, 0.234, 20.672], [8.306, 0.839, 16.042], [4.727, 4.01, 16.598], [2.395, 0.175, 24.482], [1.982, 7.216, 19.164], [-0.46, 1.93, 22.468], [2.069, 8.925, 22.667], [8.563, 0.157, 20.571], [8.792, 5.425, 24.055], [6.204, 3.675, 22.959], [4.789, 1.93, 22.475], [7.123, 3.74, 19.001], [8.931, 10.795, 13.675], [2.394, 7.175, 24.48], [9.42, 2.247, 17.024], [2.068, 5.425, 22.669], [5.991, 0.711, 12.576], [1.383, 6.431, 11.79], [5.886, 0.223, 20.724], [7.482, 3.652, 16.772], [6.185, 9.628, 15.037], [2.266, 3.978, 17.027], [10.046, 3.84, 15.972], [7.242, 10.386, 19.022], [3.475, 3.924, 20.196], [6.179, 3.911, 15.427], [3.045, 6.449, 17.619], [9.973, 10.207, 15.156], [0.694, 8.795, 18.888], [9.473, 5.522, 16.525], [0.801, 6.144, 16.322], [8.4, 4.313, 12.902], [3.185, 8.926, 18.855], [1.946, 10.455, 19.116], [0.713, 7.196, 20.862], [5.074, 8.937, 16.391], [4.533, 0.067, 17.041], [8.288, 5.273, 14.476], [3.485, 7.0, 20.411], [3.125, 5.852, 15.071]]}, "run_times": ["melt and quench of 2 cells with the learned potential PET-MAD, 64 runs (168 atoms): 2,813 to 6,024 s each on 4 vCPUs (AMD EPYC, Intel Xeon).", "r²SCAN relaxation, 128 runs (168 atoms): 122 to 810 s each on 16 vCPUs (AMD EPYC, Intel Xeon).", "HSE06 single point, 4 runs (168 atoms): 427 to 714 s each on 16 vCPUs (AMD EPYC, Intel Xeon)."]}